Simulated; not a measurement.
{"reaction": "[Mn(NH₃)₅(H₂O)]²⁺ + NH₃ ⇌ [Mn(NH₃)₆]²⁺ + H₂O", "what": "Binding of NH₃, to give Mn(II) with 6 × ammonia, at a net charge of +2", "ligand": {"name": "ammonia", "as_a_neutral_molecule": "NH₃", "SMILES_without_its_movable_protons,_and_with_its_donors_numbered": "[NH3:1]"}, "about": "An equilibrium in water at 25 °C and infinite dilution, of the sort that decides what wet etches, cleans and polishes dissolve and keep in solution. A complex here has one central atom, and is given in its lowest form found, with whatever number of bound waters that has. Ions and ligands are crossed to fill series, so many of these species would really precipitate, polymerise or react further, or form too slowly to be seen, and none of that is considered.", "series": ["Binding of NH₃, to give M(II) with 6 × ammonia, at a net charge of +2", "Binding of L, with a charge of 0, to give Mn(II) with 6 × L, at a net charge of +2", "Binding of NH₃, to give Mn(II) with n × ammonia, at a net charge of +2"], "method": {"solvent": "There are two models of the water, both inside a continuum. The fuller one gives each solute 12 explicit outer waters, beyond any that are bound to its centre. The other has no outer waters. The continuum has no hydrogen bonds, and hydrates small or highly charged ions too weakly, so without outer waters a reaction that neutralises charge is often too favourable by many powers of ten.", "structures": "The learned potential OrbMol-v2, with a cheap continuum and corrections from DFT, searched the number of bound waters, the donors, the protons' places, the shape and the conformation. The lowest forms were then relaxed in B3LYP-D4 by PySCF, in C-PCM water with SMD's radii, with def2-SVP on H to F, def2-TZVP on heavier atoms (less the main groups' f functions), and diffuse functions on N, chalcogens and halogens. They were ranked by their free energy in ωB97M-V, the main method, less 8 kJ/mol for each bound water, which is our estimate of its gain from outer waters. The lowest was given outer waters, as were any close second and any likely form with one or two more bound waters, which may last only among outer ones. The lowest of those was then taken, by that method and the potential's vibrations, or by DFT's own where those were in doubt. It's used in every method. The model with no outer waters uses the form from which that cluster was begun, which needn't be its own lowest. Except under its clusters, a species is described below as it is with no outer waters.", "outer_waters": "The learned potential searched about 250 arrangements of the outer waters on that form, and B3LYP-D4 relaxed the whole of the likeliest cluster in which the solute keeps its protons and ligands. Its vibrations are from one-sided differences of DFT's forces, less the potential's estimate of their anharmonic error. A solute X has the chemical potential of X(H₂O)₁₂, less that of (H₂O)₁₂ at a twelfth of the liquid's concentration. One minimum so stands for the liquid's many arrangements. Bound waters may come off as it relaxes, which leaves more than 12 outer ones, and those further ones are subtracted at water's own chemical potential. The solute's conformation isn't searched again among the waters, so it may keep an inner hydrogen bond that they would really open. A free ligand, or an ion with only water's ligands, usually has the mean of two or three independent searches. Any CCSD(T) value with outer waters is ωB97M-V's, plus what CCSD(T) changes in the reaction without them, in which each proton is for this counted as H₃O⁺ less H₂O. There is none if a species has another form among the waters.", "free_energies": "All methods share the terms for nuclear motion: a rigid rotor with B3LYP-D4's unscaled harmonic vibrations, from differences of its forces, with Grimme's free-rotor entropy for modes under about 100 cm⁻¹. Small imaginary wavenumbers, which waters' nearly free turns often give, count as real. The terms include the spin's multiplicity and the symmetry number, which for a complex and its clusters is that of its donors on the nearest ideal polyhedron, halved if it's chiral and its ligand isn't. A linear complex has the whole molecule's, if that is larger. Other forms, conformers and orbital degeneracy aren't counted. Solutes are at 1 mol/L, and water is the pure liquid.", "energies": "Final energies are single points by PySCF, in the def2-TZVPD basis with density fitting, in SMD's continuum of water at 25 °C, with SMD18's radii for Br and I and at least 2 Å for each metal. Elements past Kr have def2's scalar-relativistic core potentials, and there is no other relativity, no spin–orbit coupling and no counterpoise correction. The second continuum is C-PCM, with 1.2 times the van der Waals radii (1.32 Å for H, and at least 2.4 Å for metals) and no surface tensions. The values in a vacuum are on the same structures. There most ions with two or more negative charges don't bind their last electrons, which only the basis holds in. Open shells are unrestricted. Several fillings of the centre's open shell were tried where its levels lie close.", "water": "With outer waters, a water molecule's chemical potential is the step from (H₂O)₁₂ to (H₂O)₁₃, by the means of about 16 searches of each. Without them, it's that of one molecule in the continuum, at 55.34 mol/L.", "properties": "Charges, spins and Wiberg's bond orders are of ωB97M-V's orbitals in SMD, in intrinsic atomic orbitals that are built on the free atoms' Hartree–Fock orbitals. The frontier levels are that calculation's too, where the lowest empty one is often a diffuse state, and the dipole is about the centre of mass.", "tests": "Of 464 species that were searched again with twice the starts, 13 came out over 14 kJ/mol lower with outer waters, which is 2.5 powers of ten in a constant, and 13 as much higher. The largest fall was 25 kJ/mol. Of 925 searches of outer waters on ions that had several, 1 ended over 25 kJ/mol above their middle one, or the lower of two. Such a stray is left out, but wouldn't be noticed in a complex with a ligand, which nearly always has only one. In 189 reactions with no outer waters, ωB97M-V/def2-QZVPPD was 2.9 kJ/mol from the main method on average (4.2% of their free energies' mean size). In 189 reactions with no outer waters, ωB97M-V by Psi4 was 0.9 kJ/mol from the main method on average (1.3% of their free energies' mean size).", "runs": "The runs below include those on rival forms, whose warnings needn't apply to the forms that are used."}, "results": [{"model": "with 12 outer waters", "equation": "[Mn(NH₃)₅(H₂O)]²⁺ + NH₃ ⇌ [Mn(NH₃)₆]²⁺ + H₂O", "known_error": "Against 553 binding constants that were measured, or follow from measured constants, ωB97M-V's values with 12 outer waters were 2.5 powers of ten off on average (50% of their mean size), with a mean error of +1.8. The other methods' average misses were: PBE0-D3(BJ) 3.3, r²SCAN-D4 2.9, CCSD(T) 2.5 (on 131). Between like-charged cases that differ only in the ion or the ligand, the 2741 changes were off by 67% of their measured mean size, and 92% of the 1754 of a power of ten or more had the right sign. Within one oxidation state, the 2708 changes were off by 67% of their measured mean size, and 92% of the 1736 of a power of ten or more had the right sign. The check of ωB97M-V, whose marks were 2 powers of ten, 50% and 85%, was missed. For the 270 with a ligand that we class, like this one, as binding by one donor, the mean error was +0.3, with a standard deviation of 1.9. For the 78 with this case's charges, the mean error was +2.4, with a standard deviation of 1.8. For the 22 with this ion, the mean error was +1.9, with a standard deviation of 3.3. For the 23 with this ligand, the mean error was +1.3, with a standard deviation of 1.1.", "scatter": "Independent searches of one solute's outer waters scatter by about 6 kJ/mol, which here is a standard deviation of about 1.5 in the value.", "log₁₀ K of binding": {"ωB97M-V": 2.3, "PBE0-D3(BJ)": 1.1, "r²SCAN-D4": 1.9}, "agreement": "The 3 methods agree in sign, and span 1.2, or 52% of ωB97M-V's value. They share the structures and the model of the water, whose errors aren't in that spread."}, {"model": "with no outer waters", "equation": "[Mn(NH₃)₅(H₂O)]²⁺ + NH₃ ⇌ [Mn(NH₃)₆]²⁺ + H₂O", "known_error": "Against 553 binding constants that were measured, or follow from measured constants, ωB97M-V's values with no outer waters were 9.3 powers of ten off on average (185% of their mean size), with a mean error of +9.3. The other methods' average misses were: PBE0-D3(BJ) 10.0, r²SCAN-D4 10.1, LC-ωPBE-D3(BJ) 10.4, CCSD(T) 9.1 (on 188). Between like-charged cases that differ only in the ion or the ligand, the 2741 changes were off by 121% of their measured mean size, and 93% of the 1754 of a power of ten or more had the right sign. Within one oxidation state, the 2708 changes were off by 120% of their measured mean size, and 93% of the 1736 of a power of ten or more had the right sign. The check of ωB97M-V, whose marks were 2 powers of ten, 50% and 85%, was missed. For the 270 with a ligand that we class, like this one, as binding by one donor, the mean error was +6.9, with a standard deviation of 5.1. For the 78 with this case's charges, the mean error was +4.3, with a standard deviation of 3.5. For the 22 with this ion, the mean error was +7.7, with a standard deviation of 5.3. For the 23 with this ligand, the mean error was +3.0, with a standard deviation of 1.5.", "log₁₀ K of binding": {"ωB97M-V": 1.0, "PBE0-D3(BJ)": 1.5, "r²SCAN-D4": 1.0, "LC-ωPBE-D3(BJ)": 1.6}, "agreement": "The 4 methods agree in sign, and span 0.6, or 60% of ωB97M-V's value. They share the structures and the model of the water, whose errors aren't in that spread.", "in_another_continuum": {"ωB97M-V in C-PCM": 0.6}}], "free_energy's_parts_kJ_per_mol": {"ωB97M-V energy in a vacuum": -27.4, "ωB97M-V SMD solvation": 3.8, "B3LYP-D4 nuclear motion, with spin and symmetry": 17.6, "total with no outer waters": -5.9, "ωB97M-V change to the model with outer waters": -7.2, "total with 12 outer waters": -13.2}, "species": [{"species": "[Mn(NH₃)₅(H₂O)]²⁺", "spin": "sextet", "spins_tried": ["sextet"], "ωB97M-V_⟨S²⟩": 8.752, "coordination_number": 6, "shape": "octahedral", "opposite_each_other": ["H₂O and NH₃", "NH₃ and NH₃", "NH₃ and NH₃"], "bonds_to_the_centre": [{"donor": "NH₃", "B3LYP-D4_lengths_Å": [2.273, 2.282, 2.282, 2.285, 2.286], "ωB97M-V_bond_orders": [0.18, 0.18, 0.18, 0.17, 0.17]}, {"donor": "H₂O", "B3LYP-D4_lengths_Å": [2.36], "ωB97M-V_bond_orders": [0.11]}], "ωB97M-V_charges_e": {"Mn": 1.41, "NH₃, on average": 0.1, "H₂O": 0.06}, "ωB97M-V_spin_on_the_centre": 4.8, "most_positive_proton": {"on": "O", "ωB97M-V_charge_e": 0.425, "B3LYP-D4_bond_length_Å": 0.97}, "ωB97M-V_levels_eV": {"highest filled": -8.39, "lowest empty": 0.57}, "ωB97M-V_dipole_D": 1.9, "ωB97M-V_SMD_solvation_energy_kJ_per_mol": -776.2, "B3LYP-D4_zero_point_energy_kJ_per_mol": 550.7, "symmetry_number": 4, "searched": {"relaxations by the learned potential": 440, "constitutions ranked by DFT": 5, "forms that DFT began to relax": 7}, "other_forms": [{"form": "[Mn(NH₃)₅]²⁺", "spin": "sextet", "shape": "trigonal bipyramidal", "donors": {"NH₃": 5}, "free_energy_above_it_with_no_outer_waters_kJ_per_mol": {"ωB97M-V": 9.4, "PBE0-D3(BJ)": 4.4, "r²SCAN-D4": 7.6, "LC-ωPBE-D3(BJ)": 2.9}}], "its_clusters_with_outer_waters": [{"hydrogen_bonds_given_to_the_outer_waters": 6, "hydrogen_bonds_taken_from_them": 1, "ωB97M-V_charge_on_them_e": 0.22, "B3LYP-D4_bonds_to_the_centre_Å": {"NH₃": [2.274, 2.282, 2.283, 2.29, 2.301], "H₂O": [2.33]}, "ωB97M-V_chemical_potential_less_that_with_no_outer_waters_kJ_per_mol": 17.0}]}, {"species": "NH₃", "spin": "singlet", "most_positive_proton": {"on": "N", "ωB97M-V_charge_e": 0.304, "B3LYP-D4_bond_length_Å": 1.023}, "ωB97M-V_most_negative_donor's_charge_e": -0.91, "ωB97M-V_levels_eV": {"highest filled": -10.225, "lowest empty": 1.528}, "ωB97M-V_dipole_D": 2.06, "ωB97M-V_SMD_solvation_energy_kJ_per_mol": -13.8, "B3LYP-D4_zero_point_energy_kJ_per_mol": 88.7, "symmetry_number": 3, "searched": {"relaxations by the learned potential": 88, "constitutions ranked by DFT": 1, "forms that DFT began to relax": 1}, "its_clusters_with_outer_waters": [{"hydrogen_bonds_given_to_the_outer_waters": 0, "hydrogen_bonds_taken_from_them": 1, "ωB97M-V_charge_on_them_e": -0.11, "ωB97M-V_chemical_potential_less_that_with_no_outer_waters_kJ_per_mol": 13.4}, {"hydrogen_bonds_given_to_the_outer_waters": 0, "hydrogen_bonds_taken_from_them": 1, "ωB97M-V_charge_on_them_e": -0.12, "ωB97M-V_chemical_potential_less_that_with_no_outer_waters_kJ_per_mol": 7.4}, {"hydrogen_bonds_given_to_the_outer_waters": 1, "hydrogen_bonds_taken_from_them": 1, "ωB97M-V_charge_on_them_e": -0.1, "ωB97M-V_chemical_potential_less_that_with_no_outer_waters_kJ_per_mol": 12.0}]}, {"species": "[Mn(NH₃)₆]²⁺", "spin": "sextet", "spins_tried": ["sextet"], "ωB97M-V_⟨S²⟩": 8.752, "coordination_number": 6, "shape": "octahedral", "bonds_to_the_centre": [{"donor": "NH₃", "B3LYP-D4_lengths_Å": [2.304, 2.304, 2.305, 2.305, 2.305, 2.305], "ωB97M-V_bond_orders": [0.17, 0.17, 0.17, 0.17, 0.17, 0.17]}], "ωB97M-V_charges_e": {"Mn": 1.41, "NH₃, on average": 0.1}, "ωB97M-V_spin_on_the_centre": 4.8, "most_positive_proton": {"on": "N", "ωB97M-V_charge_e": 0.324, "B3LYP-D4_bond_length_Å": 1.023}, "ωB97M-V_levels_eV": {"highest filled": -8.356, "lowest empty": 0.664}, "ωB97M-V_dipole_D": 0.03, "ωB97M-V_SMD_solvation_energy_kJ_per_mol": -755.4, "B3LYP-D4_zero_point_energy_kJ_per_mol": 585.3, "B3LYP-D4_symmetric_stretch_of_the_bonds_to_the_centre_cm⁻¹": 313, "symmetry_number": 24, "searched": {"relaxations by the learned potential": 528, "constitutions ranked by DFT": 2, "forms that DFT began to relax": 3}, "B3LYP-D4_harmonic_wavenumbers_cm⁻¹": "44i 38i 13 27 46 53 82 83 88 115 115 116 122 124 127 223 223 290 291 291 313 411 411 413 440 443 446 475 477 478 498 499 500 1154 1156 1157 1157 1158 1161 1588 1588 1589 1590 1590 1590 1591 1591 1592 1592 1593 1594 3452 3452 3452 3452 3452 3454 3566 3566 3566 3566 3566 3567 3567 3567 3567 3567 3567 3568", "B3LYP-D4_atoms_Å": "Mn 0.000 0.000 0.000; N 0.508 2.233 0.263; H 0.522 2.528 1.242; H -0.165 2.841 -0.211; H 1.427 2.470 -0.121; N 0.035 0.328 -2.280; H -0.777 0.853 -2.615; H 0.047 -0.549 -2.807; H 0.860 0.854 -2.580; N 0.053 -0.256 2.289; H -0.710 0.237 2.759; H 0.920 0.105 2.696; H -0.015 -1.234 2.580; N -0.569 -2.220 -0.250; H -1.306 -2.505 0.400; H -0.918 -2.432 -1.189; H 0.219 -2.853 -0.087; N -2.250 0.499 0.042; H -2.446 1.454 -0.267; H -2.794 -0.118 -0.566; H -2.656 0.411 0.977; N 2.229 -0.580 -0.082; H 2.852 0.219 0.056; H 2.492 -0.997 -0.978; H 2.477 -1.265 0.637", "its_clusters_with_outer_waters": [{"hydrogen_bonds_given_to_the_outer_waters": 5, "hydrogen_bonds_taken_from_them": 0, "ωB97M-V_charge_on_them_e": 0.13, "B3LYP-D4_bonds_to_the_centre_Å": {"NH₃": [2.276, 2.301, 2.303, 2.303, 2.31, 2.31]}, "ωB97M-V_chemical_potential_less_that_with_no_outer_waters_kJ_per_mol": 11.6}], "the_first_cluster's_B3LYP-D4_atoms_Å": "Mn 0.000 0.000 0.000; N 0.024 2.262 -0.423; H 0.908 2.702 -0.162; H -0.706 2.715 0.139; H -0.150 2.514 -1.398; N 0.143 -0.476 -2.249; H 0.842 -1.197 -2.444; H 0.401 0.336 -2.814; H -0.741 -0.823 -2.630; N -0.085 0.477 2.224; H -0.905 1.032 2.462; H 0.724 1.014 2.527; H -0.116 -0.350 2.818; N -0.084 -2.255 0.463; H -0.986 -2.543 0.846; H 0.101 -2.862 -0.338; H 0.622 -2.468 1.175; N -2.310 0.023 0.003; H -2.747 -0.455 -0.787; H -2.628 -0.454 0.854; H -2.704 0.965 0.030; N 2.297 -0.012 0.238; H 2.586 0.787 0.811; H 2.835 0.031 -0.630; H 2.605 -0.850 0.737; O 0.388 3.606 3.177; H -0.006 3.112 3.934; H 0.513 4.530 3.495; O 2.694 2.320 2.417; H 1.913 2.859 2.704; H 3.468 2.870 2.609; O -0.445 -2.224 4.079; H 0.385 -2.408 3.579; H -0.650 -3.045 4.587; O -0.898 2.100 5.125; H -1.089 2.525 5.975; H -0.385 1.280 5.345; O 1.979 -2.338 2.736; H 2.592 -3.041 2.999; H 2.356 -1.503 3.119; O 2.842 -0.044 3.948; H 2.084 0.009 4.571; H 2.807 0.788 3.423; O 0.545 -0.162 5.568; H 0.672 -0.424 6.492; H 0.131 -0.944 5.117; O -2.760 -1.299 2.831; H -1.953 -1.678 3.254; H -3.491 -1.857 3.134; O -1.113 -4.456 5.550; H -0.353 -4.891 5.969; H -1.520 -5.152 5.009; O -2.018 3.394 1.686; H -2.462 2.693 2.210; H -1.172 3.538 2.164; O 0.729 6.217 4.053; H 0.159 6.839 3.572; H 1.628 6.553 3.908; O -3.063 1.431 3.455; H -2.368 1.621 4.125; H -2.978 0.471 3.261"}], "run_times": ["a search by a learned potential (OrbMol-v2, with a cheap continuum), with single points by B3LYP-D4 in C-PCM water in PySCF, 2 runs (24 to 25 atoms): 198 to 287 s each on 16 vCPUs (AMD EPYC).", "relaxation of the likeliest forms by B3LYP-D4 in C-PCM water, in PySCF, 3 runs (21 to 25 atoms): 145 to 477 s each on 8 vCPUs (AMD EPYC).", "a search by a learned potential (OrbMol-v2, with a cheap continuum), with single points and forces by B3LYP-D4 in C-PCM water in PySCF, 2 runs (24 to 25 atoms): 162 to 205 s each on 16 vCPUs (AMD EPYC).", "a search by a learned potential (OrbMol-v2, with a cheap continuum), with single points by B3LYP-D4 in C-PCM water in PySCF, 2 runs (3 to 4 atoms): 18 to 19 s each on 8 vCPUs (AMD EPYC, Intel Xeon).", "relaxation of the likeliest forms by B3LYP-D4 in C-PCM water, in PySCF, 2 runs (3 to 4 atoms): 17 to 23 s each on 4 vCPUs (AMD EPYC).", "vibrations by B3LYP-D4 in C-PCM water, in PySCF, 2 runs (3 to 4 atoms): 5 to 7 s each on 4 vCPUs (AMD EPYC).", "def2-TZVPD single points in PySCF, in four functionals in SMD water, and in ωB97M-V also in C-PCM and a vacuum, 6 runs (3 to 25 atoms): 11 to 709 s each on 4 vCPUs (AMD EPYC).", "vibrations by B3LYP-D4 in C-PCM water, in PySCF, 3 runs (21 to 25 atoms): 412 to 485 s each on 16 vCPUs (AMD EPYC).", "a search of outer waters by a learned potential (OrbMol-v2, with a cheap continuum), 5 runs (40 to 61 atoms): 514 to 1,363 s each on 32 vCPUs (AMD EPYC).", "relaxation with outer waters by B3LYP-D4 in C-PCM water, in PySCF, 5 runs (40 to 61 atoms): 252 to 1,485 s each on 16 vCPUs (AMD EPYC).", "vibrations with outer waters by B3LYP-D4 in C-PCM water, in PySCF, 11 runs (40 to 61 atoms): 763 to 1,856 s each on 32 vCPUs (AMD EPYC, Intel Xeon).", "def2-TZVPD single points in PySCF, in three functionals in SMD water, 2 runs (60 to 61 atoms): 2,148 to 2,456 s each on 16 vCPUs (AMD EPYC).", "def2-TZVPD single points in PySCF, in three functionals in SMD water, 3 runs (40 atoms): 663 to 699 s each on 8 vCPUs (AMD EPYC)."]}